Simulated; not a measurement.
{"formula": "Ca2Y2In3", "space_group": "R-3m", "property": "optical response and colour of a metal", "method": {"name": "r²SCAN", "program": "dft", "known_error": "In our tests on 21 metals, its reflectance near 633 nm missed the measured one by 4 percentage points in the median, but by 19 to 28 in copper, TiN and AuAl₂, and in an earlier test by 38 in VN."}, "notes": ["The spectrum is that of independent particles, without local fields or spin–orbit coupling. The free electrons' damping isn't calculated, but taken as 0.1 eV. The transitions between bands are smeared by 0.1 eV, and their lifetimes, which would smooth peaks and dips, are left out.", "A reflectance is a flat surface's at normal incidence, and the colour is that of its mirror reflection in daylight. They and ε are means over polarisations. The film is free-standing and has that mean ε, and the sunlight is AM1.5G. The sphere is far smaller than the wavelength, and a value for a range is a mean over photon energy. The dip is the lowest clear local minimum from 390 to 750 nm, and its place is only rough.", "The lowest plasmon is taken as the first energy at which ε₁ rises through zero with an ε₂ under 2, or under 5 if that zero is sharp. The strongest peak of energy loss can lie far higher. Over 8 eV ε₁ often grazes zero, so the plasmon can be many eV wide, and another zero could have counted. Its energy hasn't been tested against measurement."], "values": {"unscreened_plasma_energy_of_free_electrons_eV": 2.55, "least_unscreened_plasma_energy_over_polarisations_eV": 2.43, "polarisation_of_plasmon_and_onset": "none, as they are those of the mean ε", "lowest_plasmon_eV": 11.51, "interband_onset_eV": null, "reflectance_percent": {"450 nm": 47, "550 nm": 50, "633 nm": 55, "650 nm": 55}, "permittivity_at_633_nm": {"ε1": -2.5, "ε2": 18}, "dip_in_reflectance": {"wavelength_nm": 460, "reflectance_percent": 47}, "interband_ε2": {"0.5 eV": 47, "0.75 eV": 31, "1 eV": 29, "1.25 eV": 24, "1.5 eV": 19, "2 eV": 17, "3 eV": 11, "5 eV": 4.5}, "plasmonic_quality_−ε1/ε2_at_633_nm": 0.14, "colour_CIELAB": {"L*": 77, "a*": 2, "b*": 4, "C*": 4}, "sunlight_absorbed_by_an_opaque_piece_percent": 46, "daylight_through_a_10_nm_film_percent": 30, "width_of_hyperbolic_range_eV": 0.0, "absorption_of_a_small_sphere_in_water_um2_per_um3": {"400 to 700 nm": 20, "700 to 1350 nm": 5.9}, "mean_interband_ε2_from_800_to_2500_nm": 29}, "structure": {"cell": {"a": 5.254, "c": 26.722}, "sites": [["Ca", "6c", 0, 0, 0.1286], ["Y", "6c", 0, 0, 0.3777], ["In", "3a", 0, 0, 0], ["In", "6c", 0, 0, 0.2516]], "relaxed_in": "r²SCAN", "starting_structure": "a calculated one from the Alexandria database"}, "ground_state": {"method": "r²SCAN", "program": "dft", "energy_above_hull_meV_per_atom": 95, "magnetic_order": "none"}, "notes_on_the_results": {"notes": ["The free electrons' plasma energy is 2.55 eV (2.6 across c and 2.4 along c). The mean ε₁ first rises through zero at 0.77 eV, but with an ε₂ of 32 that is too damped to count as a plasmon. The lowest zero that is sharp, or has little loss, is the plasmon at 11.51 eV.", "The mean ε₂ of the transitions between bands is already over 1 at 0.3 eV, the lowest energy that is looked at, so no onset is given. A clear window, in which it stays under 1 just above the plasmon, is looked for only where the plasmon lies under 5 eV.", "At 633 nm, by axis, ε is −3.9 + 18i across c and 0.40 + 18i along c. Depending on the polarisation, it reflects 56% across c and 52% along c, a contrast of 5 points by the unrounded values.", "The absorption of a small sphere of it in water has no strong, clear peak between 0.5 and 5 eV, but rises to 100 μm² per μm³ by 5 eV. The sphere's plasmon needs ε₁ near −3.5 and a small ε₂.", "From 1.68 eV to 1.98 eV, ε₁ is negative for one polarisation and positive for another, and that is the widest of several such stretches. But to count as hyperbolic it has to be larger in size than ε₂ in both, and no such range is 0.05 eV wide. Within that stretch it comes nearest at 1.76 eV, where ε is −4.2 + 23i across c and 3.3 + 19i along c."]}, "run_times": {"this_property": ["r²SCAN single point with independent-particle optics (7 atoms, 256 k-points, 120 bands, k·p interpolation between the k-points): 1.9 min on 4 vCPUs (Intel Xeon)."]}}